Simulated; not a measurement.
{"formula": "Ni2CuB2", "space_group": "P4/mbm", "property": "relaxed structure and formation energy", "method": {"name": "r²SCAN", "program": "dft", "known_error": "On alloys and other crystals with few anions or none in our tests, it missed measured formation enthalpies by 0.05 eV per atom and volumes by 1.5% on average. Its competing phases and elements may have used any of our builds. Put on one zero, their energies agreed within 0.13 meV per atom in nine of ten, but about one magnetic run in fifty ended in another state."}, "notes": ["A learned potential took the relaxation's first steps, and DFT finished it. No distortion of lower symmetry was looked for, except any that an order of spins or orbitals brings, so the crystal may be unstable against one.", "The hull is built from a list of measured and predicted phases of these elements, in the same method. Most of those were relaxed by a learned potential and then loosely by DFT, which in a few left the potential's cell as it was.", "In our tests the cohesive energies of 22 transition metals missed by 0.4 eV per atom on average, and a compound carries its elements' errors in proportion.", "The states at the Fermi level are averaged over about 0.1 eV.", "The formation energy is relative to ferromagnetic fcc Ni, fcc Cu and α-rhombohedral B.", "Our list of phases has no other structure of this formula, so none was compared."], "values": {"formation_energy_eV_per_atom": -0.134, "energy_above_hull_meV_per_atom": 64, "cohesive_energy_eV_per_atom": 5.25, "band_gap_eV": 0.0, "states_at_fermi_level_per_eV_per_atom": 0.31, "unenhanced_sommerfeld_coefficient_mJ_per_K2_per_mol_of_atoms": 0.74, "density_g_per_cm3": 7.95, "volume_Å3_per_atom": 8.46, "magnetic_order": "none", "dimensions_of_bonding": 3, "is_polar": false, "nearest_neighbours_Å": {"B–B": 1.87, "Ni–B": 2.1, "Cu–B": 2.22}, "neighbours": {"Ni": "6 B (4 at 2.10 and 2 at 2.18 Å), 4 Cu at 2.49 Å and 3 Ni (1 at 2.59 and 2 at 2.73 Å)", "Cu": "4 B at 2.22 Å, 8 Ni at 2.49 Å and 2 Cu at 2.73 Å", "B": "1 B at 1.87 Å, 6 Ni (4 at 2.10 and 2 at 2.18 Å) and 2 Cu at 2.22 Å"}, "lowest_mixture_of_other_formulas": [{"formula": "Ni4B3", "space_group": "Pnma", "share_of_atoms": 0.7, "formation_energy_eV_per_atom": -0.283, "structure_is_from": "the Materials Project"}, {"formula": "Cu", "share_of_atoms": 0.2}, {"formula": "B", "share_of_atoms": 0.1}], "energy_above_that_mixture_meV_per_atom": 64}, "structure": {"cell": {"a": 5.565, "c": 2.733}, "sites": [["Ni", "4g", 0.1648, 0.6648, 0], ["Cu", "2b", 0, 0, 0.5], ["B", "4h", 0.3813, 0.8813, 0.5]], "relaxed_in": "r²SCAN", "before_relaxation": {"source": "a calculated one from the Alexandria database", "space_group": "P4/mbm", "cell": {"a": 5.585, "c": 2.791}, "sites": [["Ni", "4g", 0.1644, 0.6644, 0], ["Cu", "2b", 0, 0, 0.5], ["B", "4h", 0.382, 0.882, 0.5]]}}, "notes_on_the_results": {"notes": ["No lower state came from starting with parallel spins."]}, "run_times": {"relaxation_and_ground_state": ["The learned potential PET-OMat, first guess at the structure, which DFT may not use (10 atoms): 10 s on 4 vCPUs (AMD EPYC).", "r²SCAN single point, 5 runs (10 atoms): from 8 s (108 k-points, spin-polarised) to 14 s (1,078 k-points) on 4 vCPUs (AMD EPYC), summing to 51 s.", "r²SCAN relaxation (10 atoms, 448 k-points, 6 steps): 15 s on 4 vCPUs (AMD EPYC).", "r²SCAN relaxation (10 atoms, 1,078 k-points, 6 steps): 11 s on 16 vCPUs (AMD EPYC).", "r²SCAN single point with band energies (10 atoms, 504 k-points, bands at 248 k-points): 5 s on 16 vCPUs (AMD EPYC).", "Together these used 9.3 vCPU-minutes."]}}